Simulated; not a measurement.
{"formula": "BaCaMgAs2", "space_group": "Cmc2_1", "property": "electric field gradients and quadrupole couplings", "method": {"name": "r²SCAN+rVV10", "program": "dft", "known_error": "In our tests on 74 crystals, 83 quadrupole couplings of various elements lay typically 10% from the measured ones, and within 25% four times in five, though small ones can be far off."}, "notes": ["The gradients are for atoms at rest. Vzz is the tensor's principal value of largest size. A coupling is the size of eQVzz/h, for the isotope's tabulated quadrupole moment Q (Stone, IAEA, INDC(NDS)-0833, 2021). A site's number counts its element's sites in the structure's order."], "caution": "Some of these results are doubtful; see the notes after them.", "structure": {"cell": {"a": 4.451, "b": 17.702, "c": 7.095}, "sites": [["Ba", "4a", 0, 0.1983, 0], ["Ca", "4a", 0, 0.0257, 0.2939], ["Mg", "4a", 0, 0.4071, 0.127], ["As", "4a", 0, 0.1631, 0.5312], ["As", "4a", 0, 0.4455, 0.5034]], "relaxed_in": "r²SCAN+rVV10", "starting_structure": "a calculated one from the Open Quantum Materials Database"}, "values": {"sites": {"Ba": {"Vzz_1e21_V_per_m2": 5.8, "asymmetry": 0.99, "isotope": "137Ba", "quadrupole_coupling_size_MHz": 33.1, "highest_NQR_line_MHz": 19.1}, "Ca": {"Vzz_1e21_V_per_m2": 1.7, "asymmetry": 0.3, "isotope": "43Ca", "quadrupole_coupling_size_MHz": 1.68, "highest_NQR_line_MHz": 0.357}, "Mg": {"Vzz_1e21_V_per_m2": 0.91, "asymmetry": 0.89, "isotope": "25Mg", "quadrupole_coupling_size_MHz": 4.4, "highest_NQR_line_MHz": 1.18}, "As1": {"Vzz_1e21_V_per_m2": -4.49, "asymmetry": 0.71, "Vzz_axis": "at 80° to its shortest bond (to Mg)", "isotope": "75As", "quadrupole_coupling_size_MHz": 33.7, "highest_NQR_line_MHz": 18.2}, "As2": {"Vzz_1e21_V_per_m2": 5.02, "asymmetry": 0.31, "Vzz_axis": "at 20° to its shortest bond (to Mg)", "isotope": "75As", "quadrupole_coupling_size_MHz": 37.7, "highest_NQR_line_MHz": 19.2}}}, "ground_state": {"method": "r²SCAN+rVV10", "program": "dft", "energy_above_hull_meV_per_atom": 0, "magnetic_order": "none"}, "notes_on_the_results": {"notes": ["By Löwdin's projections, As1's p orbital along the axis of Vzz holds 1.49 electrons, and the two across it 1.47 each on average; As2's p orbital along the axis of Vzz holds 1.46 electrons, and the two across it 1.48 each on average. These counts move charge from anions to cations, so they compare only between sites with like neighbours, and to about 0.03 electron. In our tests an imbalance of under 0.2 electron followed the gradient poorly.", "Where the asymmetry is near 1, Vzz's sign and axis say little.", "The remaining notes are on the crystal's structure and ground state.", "At its size, the gap in r²SCAN+rVV10 is typically 20 to 40% too narrow, by our tests, and can be under half the real one."]}, "run_times": {"this_property": ["r²SCAN+rVV10 single point with electric field gradients (10 atoms, 160 k-points): 33 s on 4 vCPUs (AMD EPYC).", "r²SCAN+rVV10 single point (10 atoms, 160 k-points): 40 s on 4 vCPUs (AMD EPYC).", "Together these used 4.9 vCPU-minutes."]}}